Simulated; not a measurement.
{"formula": "Li5La5Si4N12", "space_group": "P-4b2", "property": "point defect", "of": {"defect": "P on Si's site"}, "method": {"name": "HSE06 supercell at one k-point, with the atoms held where r²SCAN left them after a search in PBEsol, and corrected for its size", "program": "VASP 6.6.1, with our DFT code for the band gap and the permittivities, and pydefect 0.10.1 for the correction"}, "notes": ["Charges from +1 to −1 were calculated, in a supercell of 104 atoms whose images lie 11.2 Å apart. There, at one mean-value k-point, away from Γ, VASP relaxed twelve defect structures with PBEsol, and then, with r²SCAN, the best at each charge that the defect held. A relaxation stops, often at its first step in the second functional, once it is predicted to gain under 4 meV more in the first or 8 meV in the second, and that gain is counted. One that runs out of steps may have up to 50 meV left. The size correction (after Kumagai and Oba) uses a static permittivity of 17.3 to 18.5 by axis.", "Only the nearest neighbours are listed, so longer bonds may be left out.", "The remaining notes are on the crystal's structure and ground state.", "The gap in r²SCAN is typically 20 to 30% too narrow, by our tests."], "caution": "Some of these results are doubtful; see the notes after them.", "structure": {"cell": {"a": 11.043, "c": 5.586}, "sites": [["Li", "2c", 0, 0.5, 0], ["Li", "8i", 0.1153, 0.293, 0.1443], ["La", "2d", 0, 0.5, 0.5], ["La", "8i", 0.1178, 0.8773, 0.2672], ["Si", "8i", 0.1105, 0.7323, 0.7628], ["N", "4g", 0.2128, 0.7128, 0], ["N", "4h", 0.1722, 0.6722, 0.5], ["N", "8i", 0.0301, 0.3325, 0.8051], ["N", "8i", 0.1062, 0.8909, 0.734]], "relaxed_in": "r²SCAN", "starting_structure": "a calculated one from the Materials Project"}, "values": {"host_band_gap_eV": 3.54, "stable_charges": [1, 0], "transition_levels": [{"charges": "+1/0", "above_valence_band_eV": 3.48, "below_conduction_band_eV": 0.06, "kind": "shallow donor"}]}, "ground_state": {"method": "r²SCAN", "program": "our DFT code", "energy_above_hull_meV_per_atom": 0, "magnetic_order": "none"}, "notes_on_the_results": {"notes": ["VASP then ran HSE06 on three of the defect's structures and on the perfect cell, with the atoms held. Those are the states that were stable in r²SCAN or might become so, and the hybrid hasn't tested any other charge. The valence-band top is the perfect cell's highest level, moved by r²SCAN's step from its k-point to the true top, and the gap of 3.5 eV is HSE06's by our DFT code.", "As the Fermi level rises through the gap, the defect's charge goes from +1 to 0. (+1/0) is shallow: no deeper state of its electron was found, and a hydrogen-like model with a calculated band mass of 1.4 free-electron masses binds it by roughly 0.061 eV. No negative state was found to be stable in the gap (though the crossing (+1/−1) lies only 0.20 eV inside the conduction band).", "Counting from the valence-band top, the study from r²SCAN's energies, in the same gap, has (+1/0) shallow, about 0.061 eV from the conduction-band bottom by a hydrogen-like model.", "At a charge of +1, it has 4 N at 1.63 to 1.67 Å, where Si had 4 N at 1.73 to 1.76 Å.", "In HSE06 some of the charge is in a band at a charge of 0, so that state is left out.", "Much of the conduction-band bottom lies on La, whose 4f levels r²SCAN misplaces, so the defect's levels are less sure than usual.", "These further numbers aren't settled. A state at a charge of 0 isn't counted, since some of the charge is in a band. If it is counted, then by HSE06's own states, at +1, 0 and −1, (+1/0) lies 0.11 eV below the conduction-band bottom. The energy of so spread an electron depends on the cell. At its one k-point, the perfect crystal's lowest empty level lies 0.12 eV above the conduction-band bottom, and the electron gains up to 0.10 eV by exchange with itself.", "A shallow level's depth isn't the hybrid's own, since the model takes its mass and permittivity from the study in r²SCAN. HSE06 often makes so wide a gap too narrow, by a few tenths of an eV or, in the widest, by over 2 eV, so levels may lie further from one edge or both than is given, and one just inside the true gap may be missed."], "on_the_method": {"known_error": "Twenty donors' levels were 0.13 eV from measured ones on average, but the eight deeper than 0.1 eV were 0.3 off and the worst 1.2."}}, "run_times": {"this_property": ["Our DFT code, r²SCAN single point (52 atoms, 12 k-points): 20 s on 4 vCPUs (Intel Xeon).", "Our DFT code, HSE06 single point with band energies (52 atoms, 12 k-points, bands at 2 k-points): 3.7 min on 32 vCPUs (Intel Xeon).", "Our DFT code, r²SCAN single point with band energies (52 atoms, 32 k-points, bands at 4 k-points): 20 s on 16 vCPUs (Intel Xeon).", "Our DFT code, r²SCAN DFPT Γ-point phonons, permittivity and Born charges with their ground state (52 atoms, 24 k-points, further k-points of its own for the field's response): 1.8 min on 16 vCPUs (AMD EPYC).", "pydefect, finite-size charge corrections, 13 runs: 2 to 3 s each on 4 vCPUs, summing to 28 s.", "Its runs, timed or not, include those on the perfect crystal, and the semilocal search for the defect's structures."]}}